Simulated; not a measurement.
{"material": "amorphous Y₀.₇La₀.₃O₁.₅ on 4H-SiC", "family": "amorphous insulators on GaN and silicon carbide", "design": {"channel": "4H-SiC", "host": "Y", "guest": "La", "share": 0.3, "nitrogen": 0}, "what": "one periodic stack of amorphous Y₀.₇La₀.₃O₁.₅ and 4H-SiC(0001), with two interfaces", "formula": "La11Y25C120H24O66Si120", "method": "Quenched from the melt with the learned potential PET-MAD, and partly relaxed in r²SCAN with the channel's inner planes held. The barriers use this stack's line-up, HSE06 edges for the channel, and dielectric-dependent PBE0 edges for the vibrating glass. The channel is two mirrored halves, whose backs are capped with hydrogen and face each other across a gap.", "check_against_measurements": {"summary": "Barriers for holes were compared with 18 photoemission values from three groups, mostly of simple oxides on GaN. A change of insulator within one group's values was 0.63 eV off, against 1.03 eV for predicting no change, but among the metal oxides alone it was hardly better than predicting no change. Barriers for electrons failed the same check (1.6 eV off, no better than no change), and oxynitrides, the interface's own dipole and the other properties are unchecked.", "properties": {"barrier for holes": {"bar": "missed, with an error in a change of 0.63 eV, where 0.5 was allowed and predicting no change gives 1.03", "least_change_taken_as_resolved": "0.65 eV"}}, "failed": {"barrier for electrons": "an error in a change of 1.63 eV, against a bar of 0.50 and 1.60 for predicting no change"}}, "known_limit": "Against 12 measured cases on GaN and SiC, ten of this method's conduction edges were within about 0.8 eV, as often high as low. MgO's was about 3 eV too low, and that of an oxide of Al and Ti 1.5 eV too high. So a change in the barrier for electrons between insulators was no better than predicting none.", "caveats": ["By our own rule, a cell is partly crystallised if its cations' strongest Bragg peak is over half a perfect crystal's. Glassy ones have 0.15 to 0.4 of it, and some lie between.", "The hybrid's gaps of these glasses can miss those of real films by about 2 eV either way. Silica's is 9.9 eV against a measured 8.9 (Afanas'ev and Stesmans, 2000), and MgO's barriers on GaN are 2.3 eV for holes and 0.1 for electrons, against a measured 1.2 and 2.8 (Supardan and colleagues, 2019)."], "caution": "Some of these results are doubtful; see the notes after them.", "quench_ps": 13.8, "partly_crystallised": false, "strongest_bragg_peak_of_the_cations": 0.354, "barriers_ev": {"electrons": 0.325, "holes": 1.967}, "r2scan_gap_at_one_k_point_ev": 1.776, "largest_force_left_ev_angstrom": 0.205, "structure_from_learned_potential": {"lattice_angstrom": [[9.228, 5.328, 0.0], [-9.228, 5.328, 0.0], [0.0, 0.0, 46.074]], "sites_fractional": [["Si", 0.9963, 0.5, 0.5965], ["Si", 0.1671, 0.8406, 0.5964], ["Si", 0.0017, 0.0072, 0.5947], ["Si", 0.1603, 0.3327, 0.5952], ["Si", 0.3364, 0.6706, 0.5958], ["Si", 0.3327, 0.1764, 0.5944], ["Si", 0.5005, 0.5026, 0.5914], ["Si", 0.67, 0.8389, 0.5956], ["Si", 0.4981, 0.0053, 0.5964], ["Si", 0.6642, 0.3357, 0.5961], ["Si", 0.8341, 0.6701, 0.5966], ["Si", 0.8271, 0.1676, 0.5943], ["C", 0.1666, 0.6696, 0.5829], ["C", 0.3323, 0.0056, 0.5818], ["C", 0.1658, 0.1716, 0.5802], ["C", 0.3309, 0.5012, 0.5816], ["C", 0.5011, 0.8375, 0.5821], ["C", 0.5012, 0.3374, 0.5802], ["C", 0.6683, 0.6708, 0.5816], ["C", 0.8333, 0.0032, 0.5807], ["C", 0.6622, 0.1693, 0.581], ["C", 0.8327, 0.5032, 0.5821], ["C", 0.9993, 0.8363, 0.5819], ["C", 0.9969, 0.3357, 0.5812], ["Si", 0.1664, 0.6673, 0.5412], ["Si", 0.3331, 0.0007, 0.5408], ["Si", 0.1661, 0.1673, 0.54], ["Si", 0.3327, 0.5, 0.5401], ["Si", 0.5003, 0.8346, 0.5408], ["Si", 0.5005, 0.3337, 0.5397], ["Si", 0.6674, 0.6674, 0.5402], ["Si", 0.8332, 0.0005, 0.5402], ["Si", 0.6655, 0.167, 0.5405], ["Si", 0.8335, 0.5005, 0.5409], ["Si", 1.0, 0.8335, 0.5408], ["Si", 0.9992, 0.3337, 0.5404], ["C", 0.1667, 0.5, 0.5266], ["C", 0.3333, 0.8333, 0.5266], ["C", 0.1667, 1.0, 0.5266], ["C", 0.3333, 0.3333, 0.5266], ["C", 0.5, 0.6667, 0.5266], ["C", 0.5, 0.1667, 0.5266], ["C", 0.6667, 0.5, 0.5266], ["C", 0.8333, 0.8333, 0.5266], ["C", 0.6667, 1.0, 0.5266], ["C", 0.8333, 0.3333, 0.5266], ["C", 0.0, 0.6667, 0.5266], ["C", 0.0, 0.1667, 0.5266], ["Si", 0.1667, 0.5, 0.4855], ["Si", 0.3333, 0.8333, 0.4855], ["Si", 0.1667, 1.0, 0.4855], ["Si", 0.3333, 0.3333, 0.4855], ["Si", 0.5, 0.6667, 0.4855], ["Si", 0.5, 0.1667, 0.4855], ["Si", 0.6667, 0.5, 0.4855], ["Si", 0.8333, 0.8333, 0.4855], ["Si", 0.6667, 1.0, 0.4855], ["Si", 0.8333, 0.3333, 0.4855], ["Si", 0.0, 0.6667, 0.4855], ["Si", 0.0, 0.1667, 0.4855], ["C", 0.1667, 0.6667, 0.4718], ["C", 0.3333, 0.0, 0.4718], ["C", 0.1667, 0.1667, 0.4718], ["C", 0.3333, 0.5, 0.4718], ["C", 0.5, 0.8333, 0.4718], ["C", 0.5, 0.3333, 0.4718], ["C", 0.6667, 0.6667, 0.4718], ["C", 0.8333, 0.0, 0.4718], ["C", 0.6667, 0.1667, 0.4718], ["C", 0.8333, 0.5, 0.4718], ["C", 0.0, 0.8333, 0.4718], ["C", 0.0, 0.3333, 0.4718], ["Si", 0.1667, 0.6667, 0.4308], ["Si", 0.3333, 0.0, 0.4308], ["Si", 0.1667, 0.1667, 0.4308], ["Si", 0.3333, 0.5, 0.4308], ["Si", 0.5, 0.8333, 0.4308], ["Si", 0.5, 0.3333, 0.4308], ["Si", 0.6667, 0.6667, 0.4308], ["Si", 0.8333, 0.0, 0.4308], ["Si", 0.6667, 0.1667, 0.4308], ["Si", 0.8333, 0.5, 0.4308], ["Si", 0.0, 0.8333, 0.4308], ["Si", 0.0, 0.3333, 0.4308], ["C", 1.0, 0.5, 0.4173], ["C", 0.1667, 0.8333, 0.4173], ["C", 0.0, 0.0, 0.4173], ["C", 0.1667, 0.3333, 0.4173], ["C", 0.3333, 0.6667, 0.4173], ["C", 0.3333, 0.1667, 0.4173], ["C", 0.5, 0.5, 0.4173], ["C", 0.6667, 0.8333, 0.4173], ["C", 0.5, 1.0, 0.4173], ["C", 0.6667, 0.3333, 0.4173], ["C", 0.8333, 0.6667, 0.4173], ["C", 0.8333, 0.1667, 0.4173], ["Si", 1.0, 0.5, 0.3762], ["Si", 0.1667, 0.8333, 0.3762], ["Si", 0.0, 0.0, 0.3762], ["Si", 0.1667, 0.3333, 0.3762], ["Si", 0.3333, 0.6667, 0.3762], ["Si", 0.3333, 0.1667, 0.3762], ["Si", 0.5, 0.5, 0.3762], ["Si", 0.6667, 0.8333, 0.3762], ["Si", 0.5, 1.0, 0.3762], ["Si", 0.6667, 0.3333, 0.3762], ["Si", 0.8333, 0.6667, 0.3762], ["Si", 0.8333, 0.1667, 0.3762], ["C", 0.1667, 0.6667, 0.3625], ["C", 0.3333, 0.0, 0.3625], ["C", 0.1667, 0.1667, 0.3625], ["C", 0.3333, 0.5, 0.3625], ["C", 0.5, 0.8333, 0.3625], ["C", 0.5, 0.3333, 0.3625], ["C", 0.6667, 0.6667, 0.3625], ["C", 0.8333, 0.0, 0.3625], ["C", 0.6667, 0.1667, 0.3625], ["C", 0.8333, 0.5, 0.3625], ["C", 0.0, 0.8333, 0.3625], ["C", 0.0, 0.3333, 0.3625], ["H", 0.1667, 0.6667, 0.3393], ["H", 0.3333, 0.0, 0.3393], ["H", 0.1667, 0.1667, 0.3393], ["H", 0.3333, 0.5, 0.3393], ["H", 0.5, 0.8333, 0.3393], ["H", 0.5, 0.3333, 0.3393], ["H", 0.6667, 0.6667, 0.3393], ["H", 0.8333, 0.0, 0.3393], ["H", 0.6667, 0.1667, 0.3393], ["H", 0.8333, 0.5, 0.3393], ["H", 0.0, 0.8333, 0.3393], ["H", 0.0, 0.3333, 0.3393], ["Si", 0.0032, 0.5033, 0.9977], ["Si", 0.1699, 0.8367, 0.9992], ["Si", 0.9972, 0.0008, 0.9988], ["Si", 0.1637, 0.3314, 0.9993], ["Si", 0.3371, 0.6651, 0.9996], ["Si", 0.3347, 0.1717, 0.9986], ["Si", 0.5077, 0.5046, 0.9999], ["Si", 0.6681, 0.8351, 0.0045], ["Si", 0.5009, 0.0009, 0.0001], ["Si", 0.668, 0.3339, 0.9985], ["Si", 0.8401, 0.671, 0.9993], ["Si", 0.8304, 0.1657, 0.9987], ["C", 0.1697, 0.6685, 0.0128], ["C", 0.3349, 0.0038, 0.0131], ["C", 0.1656, 0.1661, 0.013], ["C", 0.3351, 0.498, 0.0133], ["C", 0.5001, 0.8336, 0.0144], ["C", 0.5028, 0.3354, 0.0134], ["C", 0.6722, 0.6699, 0.0141], ["C", 0.8342, 0.0031, 0.0142], ["C", 0.6672, 0.168, 0.0134], ["C", 0.8354, 0.5013, 0.0126], ["C", 0.0033, 0.837, 0.0135], ["C", 0.9981, 0.3338, 0.0127], ["Si", 0.1667, 0.6667, 0.054], ["Si", 0.3334, 0.0009, 0.0542], ["Si", 0.1666, 0.1664, 0.0541], ["Si", 0.3332, 0.4991, 0.0542], ["Si", 0.4997, 0.8333, 0.0552], ["Si", 0.5003, 0.3333, 0.0542], ["Si", 0.6677, 0.6669, 0.0551], ["Si", 0.8338, 0.0009, 0.0551], ["Si", 0.667, 0.1675, 0.0543], ["Si", 0.8339, 0.5, 0.0539], ["Si", 0.0009, 0.8341, 0.0543], ["Si", 0.9994, 0.3336, 0.0539], ["C", 0.1667, 0.5, 0.0682], ["C", 0.3333, 0.8333, 0.0682], ["C", 0.1667, 1.0, 0.0682], ["C", 0.3333, 0.3333, 0.0682], ["C", 0.5, 0.6667, 0.0682], ["C", 0.5, 0.1667, 0.0682], ["C", 0.6667, 0.5, 0.0682], ["C", 0.8333, 0.8333, 0.0682], ["C", 0.6667, 1.0, 0.0682], ["C", 0.8333, 0.3333, 0.0682], ["C", 0.0, 0.6667, 0.0682], ["C", 0.0, 0.1667, 0.0682], ["Si", 0.1667, 0.5, 0.1093], ["Si", 0.3333, 0.8333, 0.1093], ["Si", 0.1667, 1.0, 0.1093], ["Si", 0.3333, 0.3333, 0.1093], ["Si", 0.5, 0.6667, 0.1093], ["Si", 0.5, 0.1667, 0.1093], ["Si", 0.6667, 0.5, 0.1093], ["Si", 0.8333, 0.8333, 0.1093], ["Si", 0.6667, 1.0, 0.1093], ["Si", 0.8333, 0.3333, 0.1093], ["Si", 0.0, 0.6667, 0.1093], ["Si", 0.0, 0.1667, 0.1093], ["C", 0.1667, 0.6667, 0.123], ["C", 0.3333, 0.0, 0.123], ["C", 0.1667, 0.1667, 0.123], ["C", 0.3333, 0.5, 0.123], ["C", 0.5, 0.8333, 0.123], ["C", 0.5, 0.3333, 0.123], ["C", 0.6667, 0.6667, 0.123], ["C", 0.8333, 0.0, 0.123], ["C", 0.6667, 0.1667, 0.123], ["C", 0.8333, 0.5, 0.123], ["C", 0.0, 0.8333, 0.123], ["C", 0.0, 0.3333, 0.123], ["Si", 0.1667, 0.6667, 0.164], ["Si", 0.3333, 0.0, 0.164], ["Si", 0.1667, 0.1667, 0.164], ["Si", 0.3333, 0.5, 0.164], ["Si", 0.5, 0.8333, 0.164], ["Si", 0.5, 0.3333, 0.164], ["Si", 0.6667, 0.6667, 0.164], ["Si", 0.8333, 0.0, 0.164], ["Si", 0.6667, 0.1667, 0.164], ["Si", 0.8333, 0.5, 0.164], ["Si", 0.0, 0.8333, 0.164], ["Si", 0.0, 0.3333, 0.164], ["C", 1.0, 0.5, 0.1775], ["C", 0.1667, 0.8333, 0.1775], ["C", 0.0, 0.0, 0.1775], ["C", 0.1667, 0.3333, 0.1775], ["C", 0.3333, 0.6667, 0.1775], ["C", 0.3333, 0.1667, 0.1775], ["C", 0.5, 0.5, 0.1775], ["C", 0.6667, 0.8333, 0.1775], ["C", 0.5, 1.0, 0.1775], ["C", 0.6667, 0.3333, 0.1775], ["C", 0.8333, 0.6667, 0.1775], ["C", 0.8333, 0.1667, 0.1775], ["Si", 1.0, 0.5, 0.2186], ["Si", 0.1667, 0.8333, 0.2186], ["Si", 0.0, 0.0, 0.2186], ["Si", 0.1667, 0.3333, 0.2186], ["Si", 0.3333, 0.6667, 0.2186], ["Si", 0.3333, 0.1667, 0.2186], ["Si", 0.5, 0.5, 0.2186], ["Si", 0.6667, 0.8333, 0.2186], ["Si", 0.5, 1.0, 0.2186], ["Si", 0.6667, 0.3333, 0.2186], ["Si", 0.8333, 0.6667, 0.2186], ["Si", 0.8333, 0.1667, 0.2186], ["C", 0.1667, 0.6667, 0.2323], ["C", 0.3333, 0.0, 0.2323], ["C", 0.1667, 0.1667, 0.2323], ["C", 0.3333, 0.5, 0.2323], ["C", 0.5, 0.8333, 0.2323], ["C", 0.5, 0.3333, 0.2323], ["C", 0.6667, 0.6667, 0.2323], ["C", 0.8333, 0.0, 0.2323], ["C", 0.6667, 0.1667, 0.2323], ["C", 0.8333, 0.5, 0.2323], ["C", 0.0, 0.8333, 0.2323], ["C", 0.0, 0.3333, 0.2323], ["H", 0.1667, 0.6667, 0.2555], ["H", 0.3333, 0.0, 0.2555], ["H", 0.1667, 0.1667, 0.2555], ["H", 0.3333, 0.5, 0.2555], ["H", 0.5, 0.8333, 0.2555], ["H", 0.5, 0.3333, 0.2555], ["H", 0.6667, 0.6667, 0.2555], ["H", 0.8333, 0.0, 0.2555], ["H", 0.6667, 0.1667, 0.2555], ["H", 0.8333, 0.5, 0.2555], ["H", 0.0, 0.8333, 0.2555], ["H", 0.0, 0.3333, 0.2555], ["O", 0.5296, 0.7052, 0.867], ["Y", 0.8797, 0.8726, 0.6611], ["O", 0.0466, 0.1981, 0.8098], ["O", 0.7909, 0.796, 0.9126], ["O", 0.1531, 0.3356, 0.6304], ["O", 0.7992, 0.2836, 0.8179], ["Y", 0.4083, 0.8805, 0.7312], ["Y", 0.8006, 0.4901, 0.6629], ["O", 0.4924, 0.0032, 0.6318], ["O", 0.5153, 0.3693, 0.9097], ["O", 0.544, 0.3229, 0.8107], ["O", 0.0467, 0.3953, 0.8665], ["O", 0.9893, 0.4968, 0.6324], ["O", 0.4635, 0.1091, 0.8593], ["O", 0.5349, 0.7618, 0.7462], ["Y", 0.5377, 0.3515, 0.8626], ["O", 0.1657, 0.4785, 0.683], ["Y", 0.7192, 0.9449, 0.9344], ["O", 0.6211, 0.0377, 0.7144], ["La", 0.3191, 0.0661, 0.6659], ["O", 0.5309, 0.5192, 0.965], ["La", 0.8863, 0.161, 0.8536], ["O", 0.2196, 0.0027, 0.9065], ["O", 0.0113, 0.0191, 0.6296], ["O", 0.6574, 0.4672, 0.7005], ["O", 0.3548, 0.6185, 0.8153], ["O", 0.5013, 0.9948, 0.9653], ["Y", 0.792, 0.9943, 0.7272], ["O", 0.3287, 0.2923, 0.7593], ["O", 0.8491, 0.6777, 0.9643], ["O", 0.8323, 0.6745, 0.6323], ["Y", 0.7508, 0.7543, 0.8671], ["La", 0.6395, 0.2689, 0.7231], ["O", 0.3412, 0.1887, 0.9632], ["O", 0.1666, 0.7403, 0.7467], ["Y", 0.3066, 0.0799, 0.7717], ["O", 0.3389, 0.2037, 0.6288], ["La", 0.0415, 0.486, 0.7244], ["O", 0.8095, 0.7944, 0.7149], ["O", 0.8013, 0.3761, 0.9007], ["O", 0.0034, 0.6528, 0.6903], ["Y", 0.7732, 0.5081, 0.8039], ["Y", 0.2895, 0.5238, 0.8669], ["O", 0.938, 0.9545, 0.8488], ["Y", 0.471, 0.8798, 0.8688], ["Y", 0.959, 0.2585, 0.6628], ["O", 0.7645, 0.7218, 0.7997], ["La", 0.2811, 0.3818, 0.8001], ["O", 0.5211, 0.6759, 0.6801], ["O", 0.0811, 0.994, 0.7554], ["O", 0.9902, 0.6688, 0.9096], ["O", 0.6386, 0.9793, 0.8346], ["Y", 0.015, 0.8638, 0.9333], ["O", 0.3517, 0.6658, 0.9649], ["La", 0.9732, 0.3236, 0.9275], ["O", 0.4405, 0.9686, 0.7815], ["Y", 0.9642, 0.9545, 0.7989], ["O", 0.9902, 0.6119, 0.8208], ["Y", 0.347, 0.4691, 0.6581], ["Y", 0.1793, 0.1936, 0.7219], ["O", 0.0941, 0.9903, 0.691], ["O", 0.1566, 0.3254, 0.9641], ["O", 0.8157, 0.394, 0.7595], ["O", 0.6829, 0.8409, 0.6307], ["O", 0.3537, 0.8529, 0.6845], ["O", 0.3215, 0.3277, 0.8534], ["O", 0.6568, 0.3417, 0.6308], ["La", 0.1977, 0.0563, 0.8604], ["O", 0.8213, 0.0248, 0.6792], ["O", 0.3287, 0.3078, 0.6883], ["O", 0.8582, 0.1013, 0.903], ["O", 0.6672, 0.3304, 0.9629], ["O", 0.2432, 0.7097, 0.8717], ["Y", 0.5756, 0.907, 0.6636], ["O", 0.9732, 0.9936, 0.964], ["Y", 0.9191, 0.2624, 0.7804], ["Y", 0.7497, 0.5084, 0.9306], ["O", 0.8399, 0.3395, 0.6908], ["O", 0.2482, 0.4898, 0.9128], ["O", 0.3725, 0.0756, 0.7264], ["O", 0.172, 0.8484, 0.632], ["O", 0.3436, 0.6639, 0.6313], ["Y", 0.0285, 0.8188, 0.7225], ["O", 0.1712, 0.8409, 0.9637], ["O", 0.8143, 0.1648, 0.6289], ["O", 0.0097, 0.5069, 0.9623], ["O", 0.1282, 0.4647, 0.7749], ["Y", 0.5868, 0.6169, 0.7171], ["O", 0.8017, 0.0132, 0.7766], ["O", 0.7454, 0.5491, 0.8548], ["O", 0.5197, 0.9248, 0.9126], ["La", 0.5913, 0.8026, 0.7957], ["Y", 0.9644, 0.549, 0.8692], ["Y", 0.5708, 0.1294, 0.8164], ["O", 0.9879, 0.2235, 0.7313], ["La", 0.473, 0.1262, 0.9296], ["O", 0.1844, 0.9844, 0.812], ["Y", 0.3529, 0.3925, 0.9383], ["La", 0.2394, 0.7126, 0.9296], ["O", 0.8206, 0.1491, 0.9634], ["Y", 0.1778, 0.6773, 0.6591], ["La", 0.1953, 0.694, 0.797]]}, "structure_after_r2scan": {"lattice_angstrom": [[9.228, 5.328, 0.0], [-9.228, 5.328, 0.0], [0.0, 0.0, 46.074]], "sites_fractional": [["Si", 0.9942, 0.4962, 0.596], ["Si", 0.1649, 0.8361, 0.5964], ["Si", 0.9996, 0.0031, 0.5951], ["Si", 0.1565, 0.3275, 0.5951], ["Si", 0.3357, 0.6684, 0.5961], ["Si", 0.3304, 0.1734, 0.5946], ["Si", 0.4998, 0.4997, 0.5863], ["Si", 0.6679, 0.8362, 0.5953], ["Si", 0.4969, 0.0024, 0.5967], ["Si", 0.6636, 0.3325, 0.5954], ["Si", 0.8328, 0.6653, 0.5963], ["Si", 0.8257, 0.1645, 0.5941], ["C", 0.1658, 0.6664, 0.5831], ["C", 0.3309, 0.0031, 0.5823], ["C", 0.1638, 0.1679, 0.5805], ["C", 0.3298, 0.4981, 0.5821], ["C", 0.4995, 0.8349, 0.5822], ["C", 0.4994, 0.3336, 0.5798], ["C", 0.6672, 0.6681, 0.5814], ["C", 0.8321, 0.0002, 0.5808], ["C", 0.6609, 0.1662, 0.5809], ["C", 0.8312, 0.5, 0.5817], ["C", 0.9976, 0.833, 0.5821], ["C", 0.9953, 0.3326, 0.581], ["Si", 0.1665, 0.667, 0.5412], ["Si", 0.3326, 0.0003, 0.541], ["Si", 0.1653, 0.1661, 0.5401], ["Si", 0.3319, 0.4993, 0.5396], ["Si", 0.5, 0.8346, 0.5409], ["Si", 0.5002, 0.3325, 0.539], ["Si", 0.6679, 0.6676, 0.5395], ["Si", 0.8331, 0.0002, 0.5403], ["Si", 0.6654, 0.1663, 0.5405], ["Si", 0.8336, 0.5, 0.5407], ["Si", 0.9999, 0.833, 0.5409], ["Si", 0.9986, 0.3327, 0.5404], ["C", 0.1667, 0.5, 0.5266], ["C", 0.3333, 0.8333, 0.5266], ["C", 0.1667, 1.0, 0.5266], ["C", 0.3333, 0.3333, 0.5266], ["C", 0.5, 0.6667, 0.5266], ["C", 0.5, 0.1667, 0.5266], ["C", 0.6667, 0.5, 0.5266], ["C", 0.8333, 0.8333, 0.5266], ["C", 0.6667, 1.0, 0.5266], ["C", 0.8333, 0.3333, 0.5266], ["C", 0.0, 0.6667, 0.5266], ["C", 0.0, 0.1667, 0.5266], ["Si", 0.1667, 0.5, 0.4855], ["Si", 0.3333, 0.8333, 0.4855], ["Si", 0.1667, 1.0, 0.4855], ["Si", 0.3333, 0.3333, 0.4855], ["Si", 0.5, 0.6667, 0.4855], ["Si", 0.5, 0.1667, 0.4855], ["Si", 0.6667, 0.5, 0.4855], ["Si", 0.8333, 0.8333, 0.4855], ["Si", 0.6667, 1.0, 0.4855], ["Si", 0.8333, 0.3333, 0.4855], ["Si", 0.0, 0.6667, 0.4855], ["Si", 0.0, 0.1667, 0.4855], ["C", 0.1667, 0.6667, 0.4718], ["C", 0.3333, 0.0, 0.4718], ["C", 0.1667, 0.1667, 0.4718], ["C", 0.3333, 0.5, 0.4718], ["C", 0.5, 0.8333, 0.4718], ["C", 0.5, 0.3333, 0.4718], ["C", 0.6667, 0.6667, 0.4718], ["C", 0.8333, 0.0, 0.4718], ["C", 0.6667, 0.1667, 0.4718], ["C", 0.8333, 0.5, 0.4718], ["C", 0.0, 0.8333, 0.4718], ["C", 0.0, 0.3333, 0.4718], ["Si", 0.1667, 0.6667, 0.4308], ["Si", 0.3333, 0.0, 0.4308], ["Si", 0.1667, 0.1667, 0.4308], ["Si", 0.3333, 0.5, 0.4308], ["Si", 0.5, 0.8333, 0.4308], ["Si", 0.5, 0.3333, 0.4308], ["Si", 0.6667, 0.6667, 0.4308], ["Si", 0.8333, 0.0, 0.4308], ["Si", 0.6667, 0.1667, 0.4308], ["Si", 0.8333, 0.5, 0.4308], ["Si", 0.0, 0.8333, 0.4308], ["Si", 0.0, 0.3333, 0.4308], ["C", 1.0, 0.5, 0.4173], ["C", 0.1667, 0.8333, 0.4173], ["C", 0.0, 0.0, 0.4173], ["C", 0.1667, 0.3333, 0.4173], ["C", 0.3333, 0.6667, 0.4173], ["C", 0.3333, 0.1667, 0.4173], ["C", 0.5, 0.5, 0.4173], ["C", 0.6667, 0.8333, 0.4173], ["C", 0.5, 1.0, 0.4173], ["C", 0.6667, 0.3333, 0.4173], ["C", 0.8333, 0.6667, 0.4173], ["C", 0.8333, 0.1667, 0.4173], ["Si", 1.0, 0.5, 0.3762], ["Si", 0.1667, 0.8333, 0.3762], ["Si", 0.0, 0.0, 0.3762], ["Si", 0.1667, 0.3333, 0.3762], ["Si", 0.3333, 0.6667, 0.3762], ["Si", 0.3333, 0.1667, 0.3762], ["Si", 0.5, 0.5, 0.3762], ["Si", 0.6667, 0.8333, 0.3762], ["Si", 0.5, 1.0, 0.3762], ["Si", 0.6667, 0.3333, 0.3762], ["Si", 0.8333, 0.6667, 0.3762], ["Si", 0.8333, 0.1667, 0.3762], ["C", 0.1667, 0.6667, 0.3625], ["C", 0.3333, 0.0, 0.3625], ["C", 0.1667, 0.1667, 0.3625], ["C", 0.3333, 0.5, 0.3625], ["C", 0.5, 0.8333, 0.3625], ["C", 0.5, 0.3333, 0.3625], ["C", 0.6667, 0.6667, 0.3625], ["C", 0.8333, 0.0, 0.3625], ["C", 0.6667, 0.1667, 0.3625], ["C", 0.8333, 0.5, 0.3625], ["C", 0.0, 0.8333, 0.3625], ["C", 0.0, 0.3333, 0.3625], ["H", 0.1667, 0.6667, 0.3393], ["H", 0.3333, 0.0, 0.3393], ["H", 0.1667, 0.1667, 0.3393], ["H", 0.3333, 0.5, 0.3393], ["H", 0.5, 0.8333, 0.3393], ["H", 0.5, 0.3333, 0.3393], ["H", 0.6667, 0.6667, 0.3393], ["H", 0.8333, 0.0, 0.3393], ["H", 0.6667, 0.1667, 0.3393], ["H", 0.8333, 0.5, 0.3393], ["H", 0.0, 0.8333, 0.3393], ["H", 0.0, 0.3333, 0.3393], ["Si", 0.004, 0.4998, 0.998], ["Si", 0.1698, 0.835, 0.9979], ["Si", 0.0009, 0.0002, 0.9995], ["Si", 0.163, 0.3289, 0.9997], ["Si", 0.3391, 0.6636, 0.9996], ["Si", 0.3338, 0.17, 0.9996], ["Si", 0.5045, 0.4991, 0.9997], ["Si", 0.669, 0.8324, 0.0091], ["Si", 0.5035, 0.0016, 0.9999], ["Si", 0.6666, 0.3298, 0.9992], ["Si", 0.8407, 0.6674, 0.9992], ["Si", 0.8297, 0.1628, 0.9992], ["C", 0.1712, 0.6678, 0.0121], ["C", 0.3352, 0.0012, 0.0124], ["C", 0.1661, 0.1653, 0.0138], ["C", 0.3351, 0.4966, 0.0132], ["C", 0.5015, 0.8329, 0.0143], ["C", 0.5026, 0.3334, 0.0138], ["C", 0.6712, 0.6658, 0.0135], ["C", 0.8351, 0.0003, 0.0144], ["C", 0.6678, 0.166, 0.0139], ["C", 0.8356, 0.4988, 0.0125], ["C", 0.0036, 0.834, 0.013], ["C", 0.9977, 0.3309, 0.0128], ["Si", 0.1668, 0.6665, 0.0537], ["Si", 0.3333, 0.0006, 0.0539], ["Si", 0.1668, 0.1662, 0.0544], ["Si", 0.3328, 0.4984, 0.0542], ["Si", 0.4993, 0.8334, 0.0556], ["Si", 0.4998, 0.3328, 0.0544], ["Si", 0.6674, 0.6656, 0.0555], ["Si", 0.8343, 0.001, 0.0557], ["Si", 0.6669, 0.1673, 0.0544], ["Si", 0.8342, 0.4996, 0.0538], ["Si", 0.0015, 0.8334, 0.0541], ["Si", 0.999, 0.3332, 0.054], ["C", 0.1667, 0.5, 0.0682], ["C", 0.3333, 0.8333, 0.0682], ["C", 0.1667, 1.0, 0.0682], ["C", 0.3333, 0.3333, 0.0682], ["C", 0.5, 0.6667, 0.0682], ["C", 0.5, 0.1667, 0.0682], ["C", 0.6667, 0.5, 0.0682], ["C", 0.8333, 0.8333, 0.0682], ["C", 0.6667, 1.0, 0.0682], ["C", 0.8333, 0.3333, 0.0682], ["C", 0.0, 0.6667, 0.0682], ["C", 0.0, 0.1667, 0.0682], ["Si", 0.1667, 0.5, 0.1093], ["Si", 0.3333, 0.8333, 0.1093], ["Si", 0.1667, 1.0, 0.1093], ["Si", 0.3333, 0.3333, 0.1093], ["Si", 0.5, 0.6667, 0.1093], ["Si", 0.5, 0.1667, 0.1093], ["Si", 0.6667, 0.5, 0.1093], ["Si", 0.8333, 0.8333, 0.1093], ["Si", 0.6667, 1.0, 0.1093], ["Si", 0.8333, 0.3333, 0.1093], ["Si", 0.0, 0.6667, 0.1093], ["Si", 0.0, 0.1667, 0.1093], ["C", 0.1667, 0.6667, 0.123], ["C", 0.3333, 0.0, 0.123], ["C", 0.1667, 0.1667, 0.123], ["C", 0.3333, 0.5, 0.123], ["C", 0.5, 0.8333, 0.123], ["C", 0.5, 0.3333, 0.123], ["C", 0.6667, 0.6667, 0.123], ["C", 0.8333, 0.0, 0.123], ["C", 0.6667, 0.1667, 0.123], ["C", 0.8333, 0.5, 0.123], ["C", 0.0, 0.8333, 0.123], ["C", 0.0, 0.3333, 0.123], ["Si", 0.1667, 0.6667, 0.164], ["Si", 0.3333, 0.0, 0.164], ["Si", 0.1667, 0.1667, 0.164], ["Si", 0.3333, 0.5, 0.164], ["Si", 0.5, 0.8333, 0.164], ["Si", 0.5, 0.3333, 0.164], ["Si", 0.6667, 0.6667, 0.164], ["Si", 0.8333, 0.0, 0.164], ["Si", 0.6667, 0.1667, 0.164], ["Si", 0.8333, 0.5, 0.164], ["Si", 0.0, 0.8333, 0.164], ["Si", 0.0, 0.3333, 0.164], ["C", 1.0, 0.5, 0.1775], ["C", 0.1667, 0.8333, 0.1775], ["C", 0.0, 0.0, 0.1775], ["C", 0.1667, 0.3333, 0.1775], ["C", 0.3333, 0.6667, 0.1775], ["C", 0.3333, 0.1667, 0.1775], ["C", 0.5, 0.5, 0.1775], ["C", 0.6667, 0.8333, 0.1775], ["C", 0.5, 1.0, 0.1775], ["C", 0.6667, 0.3333, 0.1775], ["C", 0.8333, 0.6667, 0.1775], ["C", 0.8333, 0.1667, 0.1775], ["Si", 1.0, 0.5, 0.2186], ["Si", 0.1667, 0.8333, 0.2186], ["Si", 0.0, 0.0, 0.2186], ["Si", 0.1667, 0.3333, 0.2186], ["Si", 0.3333, 0.6667, 0.2186], ["Si", 0.3333, 0.1667, 0.2186], ["Si", 0.5, 0.5, 0.2186], ["Si", 0.6667, 0.8333, 0.2186], ["Si", 0.5, 1.0, 0.2186], ["Si", 0.6667, 0.3333, 0.2186], ["Si", 0.8333, 0.6667, 0.2186], ["Si", 0.8333, 0.1667, 0.2186], ["C", 0.1667, 0.6667, 0.2323], ["C", 0.3333, 0.0, 0.2323], ["C", 0.1667, 0.1667, 0.2323], ["C", 0.3333, 0.5, 0.2323], ["C", 0.5, 0.8333, 0.2323], ["C", 0.5, 0.3333, 0.2323], ["C", 0.6667, 0.6667, 0.2323], ["C", 0.8333, 0.0, 0.2323], ["C", 0.6667, 0.1667, 0.2323], ["C", 0.8333, 0.5, 0.2323], ["C", 0.0, 0.8333, 0.2323], ["C", 0.0, 0.3333, 0.2323], ["H", 0.1667, 0.6667, 0.2555], ["H", 0.3333, 0.0, 0.2555], ["H", 0.1667, 0.1667, 0.2555], ["H", 0.3333, 0.5, 0.2555], ["H", 0.5, 0.8333, 0.2555], ["H", 0.5, 0.3333, 0.2555], ["H", 0.6667, 0.6667, 0.2555], ["H", 0.8333, 0.0, 0.2555], ["H", 0.6667, 0.1667, 0.2555], ["H", 0.8333, 0.5, 0.2555], ["H", 0.0, 0.8333, 0.2555], ["H", 0.0, 0.3333, 0.2555], ["O", 0.504, 0.6678, 0.8708], ["Y", 0.8688, 0.8573, 0.6604], ["O", 0.023, 0.1665, 0.8084], ["O", 0.7561, 0.8034, 0.9179], ["O", 0.1474, 0.3299, 0.6303], ["O", 0.771, 0.2476, 0.8178], ["Y", 0.3925, 0.8574, 0.731], ["Y", 0.7944, 0.4756, 0.6623], ["O", 0.4884, 0.9962, 0.6321], ["O", 0.5007, 0.3433, 0.9092], ["O", 0.5095, 0.2851, 0.8098], ["O", 0.018, 0.3668, 0.8669], ["O", 0.9843, 0.4903, 0.6318], ["O", 0.4327, 0.0782, 0.8598], ["O", 0.5188, 0.7364, 0.7456], ["Y", 0.4979, 0.3194, 0.8608], ["O", 0.156, 0.4602, 0.6834], ["Y", 0.668, 0.9385, 0.9348], ["O", 0.6056, 0.0135, 0.7143], ["La", 0.3032, 0.0501, 0.6646], ["O", 0.5244, 0.5069, 0.9644], ["La", 0.8585, 0.1329, 0.8525], ["O", 0.1932, 0.013, 0.9085], ["O", 0.0068, 0.0123, 0.6302], ["O", 0.6453, 0.4467, 0.6994], ["O", 0.3333, 0.5963, 0.817], ["O", 0.5104, 0.9928, 0.965], ["Y", 0.7746, 0.9684, 0.7267], ["O", 0.3079, 0.2675, 0.7596], ["O", 0.8455, 0.6693, 0.9637], ["O", 0.8262, 0.6642, 0.632], ["Y", 0.742, 0.7277, 0.8731], ["La", 0.6245, 0.2452, 0.7217], ["O", 0.3353, 0.1851, 0.9642], ["O", 0.1488, 0.7148, 0.7464], ["Y", 0.2892, 0.0569, 0.7722], ["O", 0.3391, 0.2057, 0.629], ["La", 0.0246, 0.4631, 0.7241], ["O", 0.7979, 0.7735, 0.7134], ["O", 0.8455, 0.4243, 0.9079], ["O", 0.9942, 0.6335, 0.6898], ["Y", 0.7449, 0.4771, 0.8036], ["Y", 0.2579, 0.4886, 0.8667], ["O", 0.901, 0.9208, 0.8479], ["Y", 0.4449, 0.8386, 0.8685], ["Y", 0.9495, 0.2368, 0.663], ["O", 0.7438, 0.6878, 0.794], ["La", 0.2555, 0.3537, 0.7999], ["O", 0.5105, 0.655, 0.6801], ["O", 0.063, 0.9701, 0.7549], ["O", 0.9371, 0.7201, 0.8918], ["O", 0.6091, 0.9451, 0.8344], ["Y", 0.9868, 0.8586, 0.9332], ["O", 0.3658, 0.6707, 0.9648], ["La", 0.9579, 0.3064, 0.9275], ["O", 0.416, 0.935, 0.7817], ["Y", 0.9399, 0.9221, 0.7977], ["O", 0.9652, 0.5827, 0.8193], ["Y", 0.3329, 0.4487, 0.6597], ["Y", 0.1612, 0.1693, 0.7223], ["O", 0.0813, 0.9703, 0.6908], ["O", 0.1554, 0.3234, 0.9647], ["O", 0.7936, 0.3639, 0.7591], ["O", 0.6771, 0.8302, 0.6303], ["O", 0.3412, 0.8362, 0.6843], ["O", 0.284, 0.2932, 0.8532], ["O", 0.6507, 0.3362, 0.63], ["La", 0.1572, 0.0023, 0.8602], ["O", 0.8068, 0.0053, 0.6791], ["O", 0.3114, 0.2835, 0.6886], ["O", 0.7834, 0.0917, 0.9014], ["O", 0.66, 0.3201, 0.9638], ["O", 0.2108, 0.68, 0.8725], ["Y", 0.5587, 0.8845, 0.6629], ["O", 0.9833, 0.9995, 0.965], ["Y", 0.8951, 0.2328, 0.7797], ["Y", 0.7161, 0.4888, 0.9333], ["O", 0.8283, 0.3192, 0.6896], ["O", 0.2274, 0.4658, 0.913], ["O", 0.3573, 0.0517, 0.7275], ["O", 0.1668, 0.8385, 0.6321], ["O", 0.3435, 0.6579, 0.6317], ["Y", 0.0155, 0.7972, 0.7217], ["O", 0.1689, 0.8386, 0.9618], ["O", 0.8108, 0.159, 0.6286], ["O", 0.0154, 0.5032, 0.9626], ["O", 0.1071, 0.4358, 0.7749], ["Y", 0.5785, 0.5958, 0.7169], ["O", 0.7788, 0.9843, 0.7763], ["O", 0.7102, 0.5088, 0.8526], ["O", 0.4554, 0.885, 0.913], ["La", 0.571, 0.7721, 0.7951], ["Y", 0.9501, 0.5442, 0.8676], ["Y", 0.5418, 0.0945, 0.8169], ["O", 0.9686, 0.1972, 0.7313], ["La", 0.4243, 0.092, 0.9295], ["O", 0.1568, 0.9436, 0.8112], ["Y", 0.3405, 0.3764, 0.938], ["La", 0.2235, 0.6826, 0.9315], ["O", 0.8139, 0.1371, 0.9641], ["Y", 0.1685, 0.6616, 0.6587], ["La", 0.1739, 0.6692, 0.7962]]}, "definitions": "The barrier for holes is the channel's valence edge less the insulator's, and that for electrons is the insulator's conduction edge less the channel's. By our own rule, the glass's valence edge passes over one filled level for every 20 anions, which in oxides usually puts it 0.2 to 0.7 eV under the highest, and with nitrogen can put it further. Its conduction edge passes over up to as many empty levels that are spread over fewer than ten atoms.", "notes_on_the_results": {"caveats": ["Half or more of this design's stacks partly crystallised, so its mean barriers aren't those of a wholly amorphous insulator."]}, "run_times": ["r²SCAN and HSE06 on the channel's crystal (8 atoms): 8 s on 16 vCPUs (Intel Xeon).", "melt, quench and vibrations of the glass with PET-MAD, 6 runs (100 atoms): 832 to 2,597 s each on 4 vCPUs (AMD EPYC, Intel Xeon).", "r²SCAN relaxation of the glass in the DFT code, 6 runs (100 atoms): 227 to 1,230 s each on 16 vCPUs (AMD EPYC, Intel Xeon).", "levels of the glass in the DFT code, once with HSE06 and twice with dielectric-dependent PBE0, 6 runs (100 atoms): 257 to 432 s each on 16 vCPUs (AMD EPYC, Intel Xeon).", "melt and quench of the insulator on the channel with PET-MAD, 10 runs (270 atoms): 1,008 to 3,319 s each on 16 vCPUs (AMD EPYC).", "r²SCAN relaxation of the stack in the DFT code, 10 runs (366 atoms): 170 to 353 s each on 16 vCPUs (AMD EPYC, Intel Xeon)."]}